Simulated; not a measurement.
{"formula": "PuGa6", "space_group": "P4/nbm", "property": "surface energy and work function", "of": {"face": "(1 0 0)", "termination": "half a plane of PuGa2, with 2 Ga at 1.23 Å beneath it as cut"}, "method": {"name": "r²SCAN on a slab", "program": "dft", "known_error": "In our r²SCAN tests on four faces of Fe and Ni, work functions were 0.25 to 1.0 eV too low, and Fe's mean surface energy matched measurement; other magnets' are untested."}, "notes": ["The slab was started in the crystal's magnetic order, and no other was tried at the face.", "Its f electrons can settle in other orbitals than the crystal's, which isn't checked directly. In our tests that moved a metal's surface energy by about 0.1 J/m², and made an oxide's far too high.", "The surface stress is rough: in our test on one face of a metal, it went from 0.8 to 1.9 N/m with the mesh and the thickness.", "The moments are sizes, for each element's outermost atoms, however deep those lie. Each is within a sphere whose radius is about 0.4 of its atom's shortest bond, so a change in that bond at the face changes the value by that alone.", "The cut leaves half of one plane on each side, and a face that ends in a whole plane can have very different values.", "The cut breaks 17.6 Ga–Ga (2.57 to 3.01 Å) and 17.6 Pu–Ga (3.17 to 3.61 Å) bonds per nm², for the two new faces together.", "The slab is bare and stoichiometric. A learned potential (PET-OMat) chose its cut and starting positions, from which r²SCAN relaxed it, with its middle held. A reconstruction may have been missed, and no other thickness was tried.", "The values leave out spin–orbit coupling.", "The remaining notes are on the crystal's structure and ground state.", "A partly filled 5f shell has several states in r²SCAN, and a calculation can end in one that is up to 0.1 eV per atom above the lowest, with another gap and another ranking of the magnetic orders. In our tests, r²SCAN's volumes for metals with moments on plutonium ran from 6% too small to 10% too large.", "The ground state's moments on plutonium are the spins alone, without the orbital moments that spin–orbit coupling brings. The real moments on plutonium, and their order, may be quite different, and in many such metals they vanish.", "DFT can miss strong correlation in the 5f bands of plutonium, so the real states at the Fermi level may be quite different.", "r²SCAN can give a metal moments that are too large, or that the real one lacks, and can choose the wrong order."], "caution": "Some of these results are doubtful; see the notes after them.", "values": {"surface_energy_J_per_m2": 0.81, "work_function_eV": 3.98, "tensile_surface_stress_averaged_over_directions_N_per_m": 0.4, "outer_atoms_move_out_from_slab_middle_A": {"Ga": -0.02, "Pu": -0.15}, "moment_within_spheres_of_topmost_atoms_μB": {"Pu": 5.14}, "their_moment_within_spheres_in_the_crystal_μB": {"Pu": 5.21}}, "structure": {"origin_choice": 2, "cell": {"a": 5.944, "c": 7.66}, "sites": [["Pu", "2c", 0.75, 0.25, 0], ["Ga", "4g", 0.25, 0.25, 0.1583], ["Ga", "8m", 0.0424, 0.9576, 0.3456]], "relaxed_in": "r²SCAN", "starting_structure": "a measured one from the Crystallography Open Database", "slab": {"atoms": 56, "thickness_A": 11.9, "surface_cell": {"a": 5.94, "b": 15.32, "gamma": 90.0}}}, "ground_state": {"method": "r²SCAN", "program": "dft", "energy_above_hull_meV_per_atom": 0, "magnetic_order": "antiferromagnetic"}, "notes_on_the_results": {"notes": ["The final run, on a finer mesh than the relaxation's, leaves forces of up to 0.12 eV/Å, so the moves are rough.", "Another cut of this face, which the learned potential puts about as low or lower, wasn't calculated to the end or failed a check."]}, "run_times": {"this_property": ["The learned potential PET-OMat, first guess at the structure, which DFT may not use (14 atoms): 9 s on 4 vCPUs (Intel Xeon).", "The learned potential PET-OMat, screening and relaxations of candidate slabs, 3 runs (at most 96 atoms): from 92 s (1 face) to 8.3 min (12 faces) on 16 vCPUs (AMD EPYC), summing to 12 min.", "r²SCAN relaxation in a fixed cell, with its SCF unconverged, 4 runs (spin-polarised, cell with vacuum): from 36 min (28 atoms, 35 k-points) to 2.3 h (56 atoms, 21 k-points) on 16 vCPUs (Intel Xeon), summing to 5.4 h.", "r²SCAN relaxation in a fixed cell, out of memory (56 atoms, 21 k-points, spin-polarised, cell with vacuum): 5 s on 32 vCPUs (Intel Xeon).", "r²SCAN relaxation in a fixed cell (28 atoms, 49 k-points, spin-polarised, cell with vacuum, 7 steps): 22 min on 16 vCPUs (Intel Xeon).", "r²SCAN relaxation in a fixed cell, 2 runs (spin-polarised, cell with vacuum, 6 steps): 2.5 h (28 atoms, 35 k-points) and 4.4 h (56 atoms, 21 k-points) on 32 vCPUs (Intel Xeon).", "r²SCAN single point, 4 runs (spin-polarised): from 6.8 min (28 atoms, 100 k-points, cell with vacuum) to 40 min (28 atoms, 440 k-points) on 16 vCPUs (Intel Xeon), summing to 64 min.", "r²SCAN single point, 2 runs (spin-polarised, cell with vacuum): 97 min (56 atoms, 40 k-points) and 2.6 h (28 atoms, 80 k-points) on 32 vCPUs (Intel Xeon).", "r²SCAN single point, with its SCF unconverged (28 atoms, 80 k-points, spin-polarised, cell with vacuum): 30 min on 16 vCPUs (AMD EPYC).", "r²SCAN single point, with its SCF unconverged (56 atoms, 40 k-points, spin-polarised, cell with vacuum): 89 min on 32 vCPUs (Intel Xeon).", "r²SCAN single point, out of memory (56 atoms, 40 k-points, spin-polarised, cell with vacuum): 3 s on 32 vCPUs (Intel Xeon).", "Together these used 522 vCPU-hours.", "These runs were for 4 cuts of its faces together."]}}